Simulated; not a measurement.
{"formula": "Co2Al9", "space_group": "P2_1/c", "property": "lattice thermal conductivity", "of": {"temperature_K": 600}, "method": {"name": "the phonons' Boltzmann equation with three-phonon, four-phonon and isotope scattering but none by electrons, and wave-like tunnelling between branches, on forces from r²SCAN", "program": "The DFT code, phono3py 4.13 and FourPhonon 1.3, with our own scripts for the force constants", "known_error": "In our test on six metals, against the lattice's part in published calculations that have the electrons' scattering, three came within 15% and three were about 2 to 4 times too high, and four carbides and nitrides that we checked for their high values were 4 to 9 times too high."}, "notes": ["The conductivity is a mean over directions, for the perfect lattice as it is at 0 K, whether or not that survives to this temperature.", "The force constants were fitted to the forces in 70 randomly displaced supercells, without the long-range forces of Born charges, which need a gap.", "In r²SCAN the crystal has no gap, or one of under 0.1 eV. Heat that electrons carry, which is most of a good metal's, is left out, and so is their scattering of phonons. In our test, InAs, InSb and black phosphorus, whose calculated gaps are under 0.1 eV, came within 13% of their measured conductivities. Cu, TiC and θ-TaN came within 15% of the lattice's part in published calculations that have that scattering, but W was 4 times as high. Al was about 2 to 3.5 times as high as published even without it. TiN, HfN, TaC and NbC, which were checked for their high values, were 4 to 9 times as high as published lattice parts.", "The strongest bonds set the cubic forces' share, which says little of a loosely held atom.", "The carriers' medians are weighted by the heat that each mode carries, and that of the free path needn't be the product of the other two. These medians follow whichever modes still carry the heat, so more scattering can raise them.", "Branches are counted from the lowest at each wavevector.", "The phonons' mesh has 245 wavevectors, and a listed mode's share of the heat is that of all its equivalent wavevectors together. The modes nearest Γ also stand for the longer waves that the mesh misses, so their shares, and those of the lowest frequencies, depend on the mesh.", "Tunnelling between branches is in the conductivity, and is left out of the shares of the heat and of the medians. Tunnelling isn't calculated again for any figure in grains, with one isotope or without four-phonon scattering.", "The grains' walls are taken to scatter every phonon.", "The heat capacity and the diffusivity too are the vibrations' alone.", "The supercells' electrons are smeared by 0.2 eV, which weakens any anomaly that comes from the Fermi surface.", "Wavevectors q are in the reciprocal axes of the conventional cell."], "structure": {"cell": {"a": 6.144, "b": 6.234, "c": 8.473, "beta": 95.11}, "sites": [["Co", "4e", 0.2636, 0.1179, 0.8335], ["Al", "2a", 0, 0, 0], ["Al", "4e", 0.0874, 0.71, 0.2296], ["Al", "4e", 0.216, 0.1141, 0.5435], ["Al", "4e", 0.3905, 0.6915, 0.4972], ["Al", "4e", 0.4068, 0.0362, 0.267]], "relaxed_in": "r²SCAN", "starting_structure": "a calculated one from the Materials Project"}, "values": {"conductivity_W_per_m_K": 2.3, "conductivity_by_axis_W_per_m_K": {"a": 2.4, "b": 2.2, "c": 2.4}, "principal_conductivities_W_per_m_K": [2.2, 2.2, 2.5], "isotopically_pure_conductivity_W_per_m_K": 2.3, "conductivity_in_100_nm_grains_W_per_m_K": 2.0, "lattice_thermal_diffusivity_mm2_per_s": 0.85, "isochoric_heat_capacity_MJ_per_m3_K": 2.72, "heat_carriers": {"median_free_path_nm": 18, "median_speed_km_per_s": 4.2, "median_lifetime_ps": 3.2, "percent_of_heat_capacity_that_carries_half_the_heat": 0.41}, "frequency_below_which_heat_is_carried_cm-1": {"50%": 78, "90%": 190}, "percent_of_heat_by_frequency_cm-1": {"0 to 50": 16, "50 to 75": 32, "75 to 100": 23, "100 to 125": 8, "125 to 150": 6, "150 to 175": 3, "175 to 200": 3, "200 to 225": 3, "225 to 250": 2, "over 250": 4}, "percent_of_heat_by_branch": {"1": 21, "2": 26, "3": 27, "4": 4, "5": 2, "6": 3, "7 to 66": 18}, "modes_that_carry_the_most_heat": [{"branch": 3, "at": "q = (1/7, 0, 0)", "equivalent_wavevectors": 2, "frequency_cm-1": 60, "speed_km_per_s": 7.5, "lifetime_ps": 8.6, "percent_of_heat": 5.4}, {"branch": 3, "at": "q = (0, 0, 1/5)", "equivalent_wavevectors": 2, "frequency_cm-1": 61, "speed_km_per_s": 7.6, "lifetime_ps": 7.1, "percent_of_heat": 4.6}, {"branch": 3, "at": "q = (0, 1/7, 0)", "equivalent_wavevectors": 2, "frequency_cm-1": 58, "speed_km_per_s": 7.3, "lifetime_ps": 7.4, "percent_of_heat": 4.2}, {"branch": 3, "at": "q = (0, 1/7, 1/5)", "equivalent_wavevectors": 4, "frequency_cm-1": 84, "speed_km_per_s": 7.0, "lifetime_ps": 3.4, "percent_of_heat": 3.2}, {"branch": 3, "at": "q = (1/7, 1/7, 0)", "equivalent_wavevectors": 4, "frequency_cm-1": 81, "speed_km_per_s": 6.9, "lifetime_ps": 3.4, "percent_of_heat": 3.0}, {"branch": 2, "at": "q = (1/7, 1/7, 0)", "equivalent_wavevectors": 4, "frequency_cm-1": 51, "speed_km_per_s": 4.4, "lifetime_ps": 6.0, "percent_of_heat": 2.2}, {"branch": 2, "at": "q = (0, 1/7, 1/5)", "equivalent_wavevectors": 4, "frequency_cm-1": 50, "speed_km_per_s": 4.3, "lifetime_ps": 6.2, "percent_of_heat": 2.1}, {"branch": 1, "at": "q = (1/7, 0, 0)", "equivalent_wavevectors": 2, "frequency_cm-1": 34, "speed_km_per_s": 4.3, "lifetime_ps": 10, "percent_of_heat": 2.1}], "heat_capacity_weighted_anharmonic_linewidth_percent_of_frequency": 3.7, "cubic_forces_at_classical_thermal_displacements_percent_of_harmonic": 22, "four_phonon_percent_of_heat_carrying_phonons_scattering": 9, "tunnelling_percent_of_conductivity": 25}, "ground_state": {"method": "r²SCAN", "program": "dft", "energy_above_hull_meV_per_atom": 0, "magnetic_order": "none"}, "notes_on_the_results": {"notes": ["The direction of the lowest principal value lies along b.", "The conductivity would be 8% higher without four-phonon scattering, and unchanged in the relaxation-time approximation.", "Our own correction for the longest sound waves, which phono3py's mesh samples poorly, gives 15% of the conductivity.", "A separate calculation of its harmonic spectrum, by frozen waves, found no imaginary mode at its own wavevectors."]}, "run_times": {"this_property": ["Drawing of randomly displaced supercells: 2 s on 4 vCPUs (AMD EPYC).", "r²SCAN single point, 74 runs: from 16 s (66 atoms, 18 k-points) to 99 s (110 atoms, 48 k-points) on 16 vCPUs (AMD EPYC), summing to 43 min.", "phono3py and FourPhonon, phonon Boltzmann transport with three-phonon scattering and randomly sampled four-phonon processes, after a fit of force constants to given forces (22 atoms, 245 three-phonon q-points): 4.7 min on 16 vCPUs (AMD EPYC).", "Together these used 13 vCPU-hours."]}}